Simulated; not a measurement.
{"formula": "AlMoO3", "space_group": "P2_1/m", "property": "vacancy", "of": {"defect": "Mo vacancy", "charge": 0}, "method": {"name": "r²SCAN+U (U = 2.7 eV on Mo) supercell, relaxed in a fixed cell", "program": "our DFT code", "known_error": ""}, "notes": ["It is in an antiferromagnetic supercell of 120 atoms that repeats every 10.2 Å.", "With a U, the energy of elemental Mo has a shift that is fitted to measured formation enthalpies.", "In the compound the chemical potential of Mo is at most its element's, and wherever it is lower, the vacancy costs less by as much.", "Only the neutral defect was calculated, though in a crystal with a gap a charged one may cost less.", "The remaining notes are on the crystal's structure and ground state.", "In r²SCAN+U, our DFT code puts Mo₂O₃, of which our lists have no measured sample, 0.2 eV per Mo below a mixture of Mo and MoO₂, with the metal at its fitted energy. VASP, whose U acts on other orbitals, puts it 0.1 eV above. So the energy of a reaction in which trivalent Mo changes its valence is unsure by a few tenths of an eV per Mo, which can bear on the energy above the hull.", "The gap in r²SCAN+U may be too narrow, but a U on Mo or W can also open a gap in a crystal that is really a metal.", "r²SCAN+U can choose the wrong magnetic order, or give one to a crystal that really has none."], "caution": "The crystal's structure or ground state is in some doubt; see the notes after the results.", "structure": {"cell": {"a": 5.122, "b": 3.305, "c": 7.214, "beta": 102.64}, "sites": [["Al", "2e", -0.0018, 0.25, 0.1674], ["Mo", "2e", 0.5034, 0.25, 0.6748], ["O", "2e", 0.261, 0.25, 0.391], ["O", "2e", 0.6933, 0.25, 0.2356], ["O", "2e", 0.8741, 0.25, 0.891]], "relaxed_in": "r²SCAN+U (U = 2.7 eV on Mo)", "starting_structure": "a calculated one from the Alexandria database"}, "values": {"formation_energy_with_its_atom_put_in_its_element_eV": 2.78, "element_as": "Mo's fitted energy", "change_of_net_moment_muB": 4.0}, "ground_state": {"method": "r²SCAN+U", "program": "our DFT code", "energy_above_hull_meV_per_atom": 89, "magnetic_order": "antiferromagnetic"}, "notes_on_the_results": {"notes": ["Relaxing moves the nearest atoms: 6 O by 0.04 to 0.41 Å outwards. The distances that shorten by 0.4 Å or more, to under 3.6 Å, are 2 Al–O from 3.73 to 3.33 Å and 2 O–O from 3.31 to 2.86 Å.", "The crystal's gap in r²SCAN+U is 3.44 eV, and the vacancy leaves 2.0 empty states in it, about 1.4 eV above the valence band, and 1.0 empty states in it, about 2.0 eV above the valence band, and 2.0 empty states in it, about 2.6 eV above the valence band, and 2.0 empty states in it, about 3.0 eV above the valence band. Further empty levels lie down to about 0.2 eV under the conduction band.", "If Mo's charge in the crystal is +3, as was assumed, its vacancy leaves three holes. A U can hold them on single atoms, so relaxations were started with them on chosen atoms, and with none chosen. In the lowest, they go mainly to 1 Mo at 3.0 Å and 2 Mo at 3.3 Å from the empty site. The moment within those atoms' spheres is 0.9 to 1.1 μB, against 1.7 in the crystal. Of the three starts, two ended in that state. The start with none chosen ended with them on 2 Mo at 3.0 Å and 2 Mo at 3.3 Å, 0.11 eV higher. No start put a lone hole on a single anion. Other placements may be lower.", "A learned potential (PET-OMat) gave DFT its first guess, and found no other low minimum by pushing the atoms around this vacancy. Five further starting structures for DFT had a new bond or two between the vacancy's anions, or one anion moved into the empty site. Those gave no clearly lower form.", "The remaining notes are on the crystal's structure and ground state.", "A U works against bonds between atoms of Mo or W, and favours moments in their place. In this crystal, atoms of Mo or W have moments, and their polyhedra share edges or faces. Not all such neighbours really bond. But if these do, their moments, their couplings and the gap may be false, and a form with shorter bonds may be more stable. An oxide may also seem much more stable than it is: of 36 with such moments, the U lowered the energy above the hull in 28, and by over 100 meV per atom in 11."]}, "run_times": {"this_property": ["The learned potential PET-OMat, relaxations of a supercell with a vacancy (119 atoms, 1 defect position): 61 s on 16 vCPUs (AMD EPYC).", "Our DFT code, r²SCAN+U relaxation in a fixed cell, 21 runs (5 k-points, spin-polarised): from 1.8 min (119 atoms, 7 steps) to 9.2 min (119 atoms, 17 steps) on 16 vCPUs, summing to 1.8 h.", "Our DFT code, r²SCAN+U single point (20 atoms, 30 k-points, spin-polarised): 13 s on 4 vCPUs (AMD EPYC).", "Our DFT code, r²SCAN+U single point, 2 runs (spin-polarised): 8 s (20 atoms, 72 k-points) and 1.9 min (119 atoms, 12 k-points) on 16 vCPUs.", "Together these used 30 vCPU-hours.", "Its runs, timed or not, include those on the perfect crystal, but not any shared ones behind its element's energy."]}}